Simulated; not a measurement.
{"formula": "Mg2CrV3O8", "space_group": "R-3", "property": "dielectric response", "method": {"name": "r²SCAN+U (U = 1 eV on Cr and 1 eV on V) finite displacements for the vibrations and the Born charges, by forces and Berry phases, and HSE06 perturbation theory for the electronic permittivity, at 0 K, in its magnetic order", "program": "dft", "known_error": "In our tests of this method on magnetic insulators in which HSE06 gave a value, most of them with a U, the electronic permittivity was typically 5% from the measured one (12 crystals, whose mean errors reached 10%), and the static one typically 7% (15, many measured at room temperature, whose mean errors reached 21%)."}, "notes": ["Perturbation theory here doesn't take r²SCAN with spin, so the electronic permittivity is HSE06's, on the same structure.", "The indices and the reflectance, at normal incidence, hold well below the gap and above the vibrations, and the polarisability is by Clausius and Mossotti's relation. A single permittivity is a mean over directions, and the single index and the reflectance follow from the mean electronic permittivity. The principal indices are listed lowest first, and the birefringence is their spread.", "Tensors have x along a and y in the plane of a and b, and a Born tensor is that of the atom at its site's listed position, with a row for each direction of the field. An element's sites are numbered in the structure's order.", "The listed frequencies are harmonic, at Γ and transverse, with each degenerate set given once. Stability away from Γ wasn't calculated.", "The remaining notes are on the crystal's structure and ground state.", "In our tests on oxides, the gap in r²SCAN with a U missed measured ones by 0.5 eV on average, and was about as often too wide as too narrow.", "r²SCAN+U can choose the wrong magnetic order, or give one to a crystal that really has none.", "With a U, an order of the d orbitals can distort a crystal far more than it really does."], "caution": "Some of these results are doubtful; see the notes after them.", "values": {"static_permittivity": 10.6, "electronic_permittivity": 4.11, "ionic_permittivity": 6.5, "refractive_index": 2.03, "principal_refractive_indices": [2.0, 2.041, 2.041], "birefringence": 0.041, "reflectance_below_the_gap": 0.115, "electronic_polarisability_Å3_per_formula_unit": 18.1, "static_permittivity_tensor": [[11.2, 0, 0], [0, 11.2, 0], [0, 0, 9.38]], "electronic_permittivity_tensor": [[4.17, 0, 0], [0, 4.17, 0], [0, 0, 4.0]], "born_charges_e": [{"site": "Mg", "mean": 2.22, "tensor": [[2.23, 0.02, 0], [-0.02, 2.23, 0], [0, 0, 2.21]]}, {"site": "Cr", "mean": 2.95, "tensor": [[2.27, -0.06, 0], [0.06, 2.27, 0], [0, 0, 4.33]]}, {"site": "V", "mean": 3.13, "tensor": [[2.33, -0.81, 0.29], [-1.24, 4.42, -0.5], [0.43, -0.56, 2.63]]}, {"site": "O1", "mean": -2.13, "tensor": [[-2.32, -0.39, 0], [0.39, -2.32, 0], [0, 0, -1.75]]}, {"site": "O2", "mean": -2.09, "tensor": [[-1.91, 0.23, 0.2], [0.18, -2.16, -0.04], [0.01, 0.19, -2.19]]}], "infrared_active_frequencies_cm-1": [190, 194, 214, 216, 272, 402, 408, 414, 420, 420, 439, 459, 475, 613, 620, 627], "permittivity_that_each_adds": [0.23, 0.04, 0.14, 0.61, 0.19, 0.01, 1.92, 0.12, 0.13, 0.04, 1.06, 1.26, 0.15, 0.17, 0.42, 0.03], "other_optical_frequencies_cm-1": [303, 305, 371, 373, 424, 526, 529, 598, 601, 678], "highest_polar_longitudinal_frequency_cm-1": 737}, "structure": {"cell": {"a": 5.946, "c": 14.558}, "sites": [["Mg", "6c", 0, 0, 0.3745], ["Cr", "3a", 0, 0, 0], ["V", "9d", 0.5, 0, 0.5], ["O", "6c", 0, 0, 0.2388], ["O", "18f", 0.0274, 0.5053, 0.7516]], "relaxed_in": "r²SCAN+U (U = 1 eV on Cr and 1 eV on V)", "starting_structure": "a guess, made by putting other elements into another crystal's structure, and relaxing or resizing it with learned potentials"}, "ground_state": {"method": "r²SCAN+U", "program": "dft", "energy_above_hull_meV_per_atom": 2, "magnetic_order": "ferrimagnetic"}, "notes_on_the_results": {"notes": ["Of the 6.50 that the ions add to the mean permittivity, 1.92 comes from the vibration at 408 cm⁻¹ (kinetic energy 41% O, 25% Mg, 24% V and 10% Cr), 1.26 from that at 459 cm⁻¹ (66% O, 18% V and 15% Cr) and 1.06 from that at 439 cm⁻¹ (72% O, 13% Cr and 13% V). The lowest vibration that adds 0.1 or more is at 190 cm⁻¹ (61% V, 20% Cr and 19% O), and adds 0.23. The polar vibrations' mean frequency, weighted by what each adds and taken over inverse squares, is 350 cm⁻¹.", "The lowest optical vibration's kinetic energy is 61% V, 20% Cr and 19% O, and the highest one's 100% O.", "Where the gap without exact exchange is narrow or closed, as it is here, HSE06's electronic permittivity can be far off.", "The structure's symmetry forbids piezoelectricity.", "For comparison, the crystal was relaxed again and calculated wholly in PBEsol, with a U of 2.8 eV on Cr and 2.4 eV on V. Its volume there is 0.4% smaller. Its gap on the k-mesh is then 1.22 eV. That gives a mean electronic permittivity of 5.13 and a static one of 11.8, with the lowest vibration at 184 cm⁻¹. That relaxation, and any run in PBEsol with phonons or Berry phases, count in this record's times, but not in its values.", "The remaining notes are on the crystal's structure and ground state.", "The crystal's structure is within 0.1 Å of space group R-3m.", "The crystal's relaxation began in space group R-3m with 14 atoms in the primitive cell, and didn't keep that symmetry."]}, "run_times": {"this_property": ["r²SCAN+U finite-difference Γ-point phonons with their ground state (14 atoms, 162 k-points, spin-polarised): 8.1 min on 16 vCPUs (Intel Xeon).", "r²SCAN+U single point with Berry-phase polarisation, 15 runs (14 atoms, 7×7×7 k-mesh, spin-polarised): 14 s to 2.9 min each on 16 vCPUs, summing to 20 min.", "HSE06 single point (14 atoms, 4×4×4 k-mesh, spin-polarised): 2.9 min on 16 vCPUs (Intel Xeon).", "HSE06 DFPT permittivity and Born charges with their ground state (14 atoms, 4×4×4 k-mesh, further k-points of its own for the field's response, spin-polarised): 3.2 min on 32 vCPUs (Intel Xeon).", "PBEsol+U single point, 4 runs (14 atoms, spin-polarised): from 7 s (50 k-points, light settings) to 11 s (4×4×4 k-mesh) on 4 vCPUs (AMD EPYC), summing to 36 s.", "PBEsol+U search for the lowest filling of the orbitals, 2 runs (14 atoms, 16 k-points, spin-polarised, light settings): 5 to 55 s each on 4 vCPUs (AMD EPYC).", "PBEsol+U relaxation (14 atoms, 4×4×4 k-mesh, spin-polarised, 7 steps): 22 s on 4 vCPUs (AMD EPYC).", "PBEsol+U relaxation (14 atoms, 7×7×7 k-mesh, spin-polarised, 2 steps): 12 s on 16 vCPUs (AMD EPYC).", "PBEsol+U single point with band energies, 3 runs (14 atoms, 7×7×7 k-mesh, spin-polarised): from 10 s (bands at 15 k-points) to 16 s (bands at 84 k-points) on 16 vCPUs (AMD EPYC), summing to 39 s.", "PBEsol+U DFPT Γ-point phonons, permittivity and Born charges with their ground state (14 atoms, 162 k-points, further k-points of its own for the field's response, spin-polarised): 65 s on 16 vCPUs (AMD EPYC).", "Together these used 11 vCPU-hours."]}}